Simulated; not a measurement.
{"formula": "Ag3BiS3", "space_group": "R3c", "property": "Seebeck coefficient against doping and temperature", "of": {"carriers": "electrons"}, "method": {"name": "Boltzmann equation at a constant relaxation time, on r²SCAN's bands with spin–orbit coupling", "program": "The DFT code and BoltzTraP2 26.3.1", "known_error": "In our tests on 18 doped crystals with gaps under 1 eV in r²SCAN, it missed 76 measured coefficients by 24 μV/K in the median, and nine in ten by under 100."}, "notes": ["BoltzTraP2 interpolated the bands from 157 k-points that symmetry leaves distinct, and misses further points near the edges by about 2 meV.", "Each mass is that of one parabolic band with as many electrons and the same conductivity or Seebeck coefficient. Those are of the electrons alone, and count the undoped crystal's own among them.", "The values without an axis are for grains of all orientations side by side.", "While one sign of carrier conducts, the coefficient depends on how the relaxation time changes with energy, and not on its length. The second set of values has scattering in proportion to the density of states, which in doped crystals missed measurements by more, nearly always falling short, and sometimes had the wrong sign.", "The highest power factor is sought among the dopings of 10¹⁷ to 10²¹ per cm³ that give the coefficient the carriers' own sign, and leave the Fermi level within 0.5 eV of the gap.", "Doping only moves the Fermi level in the static crystal's bands, which is crude at 10²¹ per cm³. Phonon drag and polarons are left out, and whether the crystal can be so doped or so heated isn't calculated.", "The remaining notes are on the crystal's structure and ground state.", "r²SCAN puts Cu's and Ag's filled d levels too high, so such a compound's gap is typically 0.6 to 1.1 eV too narrow, and can close.", "With spin–orbit coupling a gap in r²SCAN is usually too narrow, so it needn't be nearer the real one than the gap without."], "caution": "Some of these results are doubtful; see the notes after them.", "values": {"net_doping_per_cm3": [1e+18, 1e+19, 1e+20, 1e+21], "seebeck_coefficient_microvolt_per_K": {"300 K": [-534, -337, -152, -38], "600 K": [-617, -422, -229, -73], "900 K": [-170, -457, -277, -102]}, "seebeck_coefficient_with_scattering_by_density_of_states_microvolt_per_K": {"300 K": [-477, -283, -110, -3], "600 K": [-552, -366, -174, -23], "900 K": [260, -353, -220, -48]}, "seebeck_coefficient_by_axis_microvolt_per_K": {"a": {"300 K": [-525, -328, -142, -17], "600 K": [-596, -402, -208, -47], "900 K": [-35, -426, -253, -79]}, "c": {"300 K": [-551, -355, -172, -55], "600 K": [-648, -452, -259, -93], "900 K": [-406, -493, -304, -119]}}, "conductivity_over_relaxation_time_1e18_per_ohm_m_s": {"300 K": [0.041, 0.41, 3.8, 22], "600 K": [0.032, 0.32, 3.0, 20], "900 K": [0.058, 0.25, 2.4, 17]}, "conductivity_over_relaxation_time_by_axis_1e18_per_ohm_m_s": {"a": {"300 K": [0.041, 0.41, 3.7, 15], "600 K": [0.029, 0.29, 2.6, 13], "900 K": [0.055, 0.21, 1.9, 11]}, "c": {"300 K": [0.041, 0.41, 4.0, 37], "600 K": [0.039, 0.38, 3.8, 33], "900 K": [0.063, 0.35, 3.4, 29]}}, "undoped_seebeck_coefficient_microvolt_per_K": {"600 K": 133, "900 K": 138}, "undoped_seebeck_coefficient_with_scattering_by_density_of_states_microvolt_per_K": {"600 K": 551, "900 K": 400}, "undoped_seebeck_coefficient_by_axis_microvolt_per_K": {"a": {"600 K": 253, "900 K": 250}, "c": {"600 K": -178, "900 K": -139}}, "undoped_conductivity_over_relaxation_time_1e18_per_ohm_m_s": {"600 K": 0.0027, "900 K": 0.059}, "undoped_conductivity_over_relaxation_time_by_axis_1e18_per_ohm_m_s": {"a": {"600 K": 0.0029, "900 K": 0.062}, "c": {"600 K": 0.0022, "900 K": 0.051}}, "undoped_carriers_of_each_sign_per_cm3": {"600 K": 3.2e+16, "900 K": 8.1e+17}, "fermi_level_above_the_conduction_band_bottom_eV": {"300 K": [-0.1, -0.04, 0.04, 0.2], "600 K": [-0.26, -0.14, -0.01, 0.19], "900 K": [-0.41, -0.26, -0.08, 0.16]}, "conductivity_mass_in_electron_masses": {"300 K": [0.68, 0.69, 0.74, 1.3], "600 K": [0.88, 0.88, 0.93, 1.4], "900 K": [1.1, 1.1, 1.2, 1.6]}, "seebeck_mass_in_electron_masses": {"300 K": [1.4, 1.4, 1.3, 1.3], "600 K": [1.3, 1.3, 1.3, 1.3], "900 K": [1.3, 1.3, 1.3, 1.2]}, "highest_power_factor_over_relaxation_time_1e10_W_per_m_K2_s": {"300 K": 8.8, "600 K": 18, "900 K": 24}, "doping_at_that_power_factor_per_cm3": {"300 K": 9e+19, "600 K": 2e+20, "900 K": 3e+20}, "seebeck_coefficient_at_that_power_factor_microvolt_per_K": {"300 K": -161, "600 K": -167, "900 K": -179}, "gap_of_these_bands_eV": 0.78}, "structure": {"cell": {"a": 11.272, "c": 8.706}, "sites": [["Ag", "18b", 0.0329, 0.4004, 0], ["Bi", "6a", 0, 0, 0.1533], ["S", "18b", 0.2253, 0.1202, 0.4959]], "relaxed_in": "r²SCAN", "starting_structure": "a calculated one, made by putting other elements into a structure from the Materials Project or the Crystallography Open Database and relaxing it with the learned potential PET-OMat"}, "ground_state": {"method": "r²SCAN", "program": "dft", "energy_above_hull_meV_per_atom": 16, "magnetic_order": "none"}, "notes_on_the_results": {"notes": ["The undoped crystal's own electrons and holes change the coefficient by 10 μV/K or more up to 10¹⁹ per cm³ at 900 K, and the second set's often at heavier doping and lower temperature too. Those values hang on the gap, and on giving electrons and holes the same relaxation time. r²SCAN usually makes a gap too narrow. HSE06 gives these bands a gap of 1.28 eV.", "The bands have a gap of 0.78 eV, against a gap of 1.12 eV without spin–orbit coupling.", "Within 0.3 eV of their bottom, the conduction bands have minima at a point near k = (0.5, 0, 0.1) (6 valleys, in one spin–orbit branch) and at a point near k = (0, 1, 0.05) (2 valleys, in one spin–orbit branch, 0.19 eV higher). Here k is in the reciprocal axes of the conventional cell. Valleys with a barrier of under 15 meV between them count as one. Where the coupling parts the spins, a valley that is named for a point may lie beside it.", "The undoped values hang on the gap, and the coefficient above all on the assumption that electrons and holes have the same relaxation time. At 600 K they hold only for a perfect crystal, since a real one's defects can outnumber so few carriers. At 300 K the gap is too wide for the sums to give them.", "The remaining notes are on the crystal's structure and ground state.", "The crystal's relaxation moved far from the starting structure.", "Another structure of this formula, one built by analogy with a form of Ag₃SbS₃, in space group P2_1/c, lies 11 meV per atom below the crystal."]}, "run_times": {"this_property": ["r²SCAN+SOC single point with band energies, 3 runs (14 atoms, 28 k-points): from 27 s (bands at 26 k-points) to 84 s (bands at 108 k-points) on 16 vCPUs (AMD EPYC), summing to 2.5 min.", "BoltzTraP2, band interpolation and Boltzmann transport (14 atoms, 14 bands, 157 irreducible k-points): 4 s on 4 vCPUs (Intel Xeon).", "BoltzTraP2, band interpolation and search for valleys (14 atoms, 14 bands, 157 irreducible k-points): 2 s on 4 vCPUs (Intel Xeon).", "Together these used 41 vCPU-minutes."]}}